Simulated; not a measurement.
{"formula": "Sc2MnPtC", "space_group": "P4/mmm", "property": "magnetocrystalline anisotropy and orbital moments", "method": {"name": "r²SCAN with spin–orbit coupling, in the projected form, by second variation, summed by tetrahedra", "program": "dft", "known_error": "On 20 ferromagnetic metals in our tests, given their measured structures and orders, it had the measured easy direction for 16 and the anisotropy constant within a factor of two for 10, but another order can reverse its sign. r²SCAN has no unique form for spins that can tilt. On 60 random magnets with small cells, in the DFT code but with smearing, older PAW data and coarser k-meshes, the spin–orbit part in its multicollinear form, which we trust less, differed from the projected form's by a median of 21%, and had the other sign for 6. In the projected form, second variation came within 10% of self-consistent runs for 56 of the 58 of those that had both."}, "notes": ["With so heavy an element, second variation can be a third off a self-consistent result.", "The anisotropy is for 0 K, and includes the dipolar energy. We haven't tested the orbital moments against measurements.", "The remaining notes are on the crystal's structure and ground state.", "r²SCAN can give a metal moments that are too large, or that the real one lacks, and can choose the wrong order."], "structure": {"cell": {"a": 4.48, "c": 3.841}, "sites": [["Sc", "2e", 0, 0.5, 0.5], ["Mn", "1a", 0, 0, 0], ["Pt", "1c", 0.5, 0.5, 0], ["C", "1b", 0, 0, 0.5]], "relaxed_in": "r²SCAN", "starting_structure": "a calculated one from the Alexandria database"}, "values": {"anisotropy_constant_MJ_per_m3": 0.46, "anisotropy_energy_meV_per_magnetic_atom": 0.22, "easy_axis": "b", "hard_axis": "c", "direction_is_clear_of_the_k_point_error": true, "orbital_moments_μB": {"spins along b": {"Mn": -0.008}, "spins along a": {"Mn": -0.006}}}, "ground_state": {"method": "r²SCAN", "program": "dft", "energy_above_hull_meV_per_atom": 0, "magnetic_order": "antiferromagnetic"}, "notes_on_the_results": {"notes": ["In the calculated order, spins are opposed in all of the Mn–Mn pairs at 3.84 Å and in half at 4.48 Å. The real crystal's pattern can be another.", "Spin–orbit coupling is added to the collinear state by second variation. In r²SCAN the spin moments within atomic spheres are Mn ±2.87 μB.", "The easiest direction is b. Spins along a cost 0.221 meV per magnetic atom more, and along c, the hardest, 0.621. The barrier between the first two is K = 0.46 MJ/m³, to within about 0.16 from the k-points and how they are summed. The order has less symmetry than the crystal, and this is for the domain whose spins are reversed by the shortest step along b and kept by that along a.", "In meV per magnetic atom, the energy along a less that along b is made of +0.222 from spin–orbit coupling in second variation with smearing, +0.019 from removing the smearing and −0.020 from the dipolar fields between the atoms (without a sample's shape). Half the change in each element's spin–orbit energy is Sc +0.014, Mn +0.010, Pt +0.166, C +0.001. That splits what two elements cause together equally between them, and would add up to the first part if second order were exact.", "Orbital moments are means over a site's atoms, projected on orthogonalised (Löwdin) atomic orbitals, in second variation, and positive where parallel to the atom's spin.", "The dipolar part is summed over the spin density of the run without spin–orbit coupling. It leaves out each atom's field on itself, taking an atom to be all the points that lie nearest to it.", "In its projected form, r²SCAN sees the spin density only along the direction that is being tested, so a tilt of the spins away from that direction has no exchange field.", "The finest k-mesh has 6,750 points. The directions' energies are summed on it by tetrahedra, which have no smearing but converge more slowly with the k-mesh. The density, the spin and orbital moments and the elements' shares have a Gaussian smearing of 0.1 eV. The PAW data and the cutoff, of 627 eV, are the defaults of the DFT code."]}, "run_times": {"this_property": ["r²SCAN single point (10 atoms, 250 k-points, spin-polarised): 32 s on 4 vCPUs (Intel Xeon).", "NumPy and SciPy, dipolar sum over the spin density: 6 s on 4 vCPUs (Intel Xeon).", "r²SCAN single point with force-theorem magnetic anisotropy, continued from the converged state, 2 runs (10 atoms, 250 k-points, spin-polarised): 5.2 min (2,000-point k-mesh for the non-self-consistent bands) and 13 min (6,750-point k-mesh for the non-self-consistent bands) on 4 vCPUs (Intel Xeon).", "Together these used 77 vCPU-minutes."]}}